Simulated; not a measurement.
{"material": "amorphous Al₀.₇Y₀.₃O₁.₅ on Si", "family": "amorphous insulators on silicon, germanium and other cubic channels", "design": {"channel": "Si", "host": "Al", "guest": "Y", "share": 0.3, "nitrogen": 0}, "what": "one cell of amorphous Al₀.₇Y₀.₃O₁.₅", "formula": "Al32Y14O69", "method": "Quenched from the melt with the learned potential PET-MAD, which also gave the vibrations, and relaxed with its cell in r²SCAN (our DFT code). The gap with vibrations is from one snapshot, so its difference from the gap at rest is noisy. A gap is at Γ. It passes over one filled level for every 20 anions, and up to as many empty ones that are spread over fewer than ten atoms. Our DFT code is version 0.2.0, and VASP is version 6.6.1, in our patched build r10. PET-MAD gives forces in two ways, as the gradient of its energy and by a quicker direct prediction, which needn't agree with it. This cell was quenched with the gradient, and the glasses in the method's own check against measurements with the direct forces. The optical permittivity is from r²SCAN in VASP.", "check_against_measurements": {"summary": "This method failed its check, against internal photoemission from one group on 12 channels and photoemission from seven groups on silicon. Between channels, a change in the insulator's conduction edge over the channel's valence edge was 0.68 eV off (root mean square), where 0.5 was allowed and predicting no change gives 0.70. A change of insulator was 0.69 eV off for electrons, against 0.64, and 0.87 for holes, against 0.92. Without silica, both were about twice as far off as predicting no change. Against internal photoemission, the conduction edges of insulators other than silica lay 0.5 eV too low on silicon, on average, and 0.5 eV too high on germanium. Barriers for holes were 0.7 eV too high on average, and Al₂O₃'s and HfO₂'s on silicon 0.9 to 2.3 eV too high. Nine of the alloy channels weren't compared, SiGe among them. The channel's gap, which the barrier for electrons subtracts, is unchecked, as are the density, the permittivity and the bonds.", "properties": {}}, "caveats": ["By our own rule, a cell is partly crystallised if its cations' strongest Bragg peak is over half a perfect crystal's. Glassy ones have 0.15 to 0.4 of it, and some lie between.", "The hybrid's gaps of these glasses can miss those of real films by about 2 eV either way. Silica's is 9.9 eV against a measured 8.9 (Afanas'ev and Stesmans, 2000)."], "quench_ps": 14.1, "partly_crystallised": false, "density_g_cm3": 3.671, "optical_permittivity_zz": 3.032, "gap_ev": {"r2scan": 4.265, "hse06": 5.305, "dielectric_dependent_pbe0": 6.807, "dielectric_dependent_pbe0_with_vibrations": 6.534}, "cations": {"Al": {"anions_around": 4.281, "median_bond_angstrom": 1.782}, "Y": {"anions_around": 6.571, "median_bond_angstrom": 2.317}}, "largest_force_left_ev_angstrom": 0.053, "structure_from_learned_potential": {"lattice_angstrom": [[11.304, 0.0, 0.0], [0.0, 11.304, 0.0], [0.0, 0.0, 11.304]], "sites_fractional": [["O", 0.2824, 0.804, 0.3876], ["O", 0.8385, 0.0613, 0.7312], ["O", 0.184, 0.568, 0.7509], ["O", 0.5451, 0.1568, 0.5344], ["Al", 0.1652, 0.9021, 0.3555], ["Al", 0.4897, 0.0388, 0.6467], ["Al", 0.4992, 0.2731, 0.0236], ["Al", 0.4495, 0.2821, 0.5918], ["O", 0.1907, 0.3363, 0.0458], ["Y", 0.6749, 0.4161, 0.5017], ["O", 0.5848, 0.4069, 0.0705], ["Al", 0.0922, 0.3073, 0.9333], ["Y", 0.4587, 0.8932, 0.3401], ["O", 0.8721, 0.6856, 0.288], ["Al", 0.6098, 0.3825, 0.8101], ["Y", 0.6549, 0.6365, 0.2733], ["Al", 0.9368, 0.361, 0.5419], ["O", 0.5722, 0.5633, 0.452], ["O", 0.7733, 0.8579, 0.9029], ["Al", 0.2757, 0.8002, 0.1144], ["O", 0.4131, 0.9459, 0.7626], ["Al", 0.1177, 0.1705, 0.4039], ["O", 0.6322, 0.8058, 0.356], ["Al", 0.6386, 0.0463, 0.054], ["O", 0.275, 0.4723, 0.3299], ["O", 0.7859, 0.5217, 0.1429], ["Al", 0.9729, 0.702, 0.4018], ["Y", 0.5312, 0.7866, 0.705], ["O", 0.8201, 0.2739, 0.1091], ["O", 0.9496, 0.6222, 0.75], ["O", 0.3819, 0.1519, 0.9467], ["O", 0.4767, 0.3276, 0.8755], ["O", 0.3903, 0.1629, 0.6896], ["Al", 0.0445, 0.4991, 0.7607], ["O", 0.4186, 0.6228, 0.7485], ["O", 0.717, 0.104, 0.3404], ["O", 0.0464, 0.5332, 0.1828], ["O", 0.4389, 0.3486, 0.4348], ["O", 0.0092, 0.2954, 0.4198], ["Al", 0.0365, 0.005, 0.1686], ["Al", 0.2848, 0.3275, 0.3775], ["Al", 0.3179, 0.5338, 0.675], ["O", 0.1568, 0.9, 0.2006], ["Y", 0.7322, 0.661, 0.9236], ["O", 0.3832, 0.5401, 0.0037], ["O", 0.335, 0.5808, 0.5223], ["O", 0.2347, 0.6589, 0.1753], ["O", 0.0079, 0.0968, 0.2906], ["Al", 0.449, 0.4668, 0.127], ["O", 0.734, 0.3151, 0.8624], ["Al", 0.3974, 0.9943, 0.9105], ["Al", 0.5526, 0.8264, 0.0615], ["Y", 0.182, 0.5427, 0.019], ["O", 0.4152, 0.068, 0.2717], ["O", 0.0267, 0.8494, 0.4045], ["O", 0.2236, 0.2668, 0.5039], ["O", 0.5405, 0.9644, 0.9661], ["O", 0.7502, 0.0861, 0.9521], ["Al", 0.9472, 0.8808, 0.5412], ["Al", 0.7373, 0.9904, 0.8245], ["O", 0.8461, 0.4959, 0.559], ["Y", 0.0178, 0.0694, 0.7912], ["O", 0.7085, 0.6924, 0.706], ["Al", 0.7178, 0.3858, 0.1461], ["O", 0.6428, 0.9358, 0.158], ["O", 0.5732, 0.362, 0.657], ["O", 0.0111, 0.898, 0.9139], ["O", 0.2112, 0.2276, 0.2888], ["Y", 0.7383, 0.0977, 0.5669], ["O", 0.1922, 0.7637, 0.9719], ["O", 0.478, 0.5471, 0.2523], ["O", 0.428, 0.8065, 0.1579], ["Al", 0.8362, 0.6349, 0.6414], ["Al", 0.1729, 0.2786, 0.652], ["O", 0.031, 0.9054, 0.6635], ["O", 0.4043, 0.3145, 0.1479], ["Al", 0.351, 0.2494, 0.8205], ["O", 0.1105, 0.6286, 0.414], ["O", 0.9673, 0.22, 0.9101], ["O", 0.8315, 0.959, 0.4857], ["O", 0.3053, 0.9463, 0.0283], ["Al", 0.2371, 0.6994, 0.4927], ["Al", 0.9121, 0.6069, 0.1549], ["Y", 0.2757, 0.1565, 0.1262], ["Al", 0.429, 0.5176, 0.4006], ["Al", 0.1605, 0.9336, 0.9645], ["Al", 0.4742, 0.6012, 0.8921], ["O", 0.1079, 0.1366, 0.6386], ["O", 0.5325, 0.7459, 0.9083], ["O", 0.6517, 0.7093, 0.0953], ["Y", 0.5454, 0.1956, 0.3062], ["Al", 0.8196, 0.2306, 0.9553], ["O", 0.6076, 0.5267, 0.863], ["O", 0.6283, 0.9857, 0.7073], ["Al", 0.8952, 0.8517, 0.0033], ["O", 0.9038, 0.9306, 0.1378], ["O", 0.1098, 0.0665, 0.0467], ["O", 0.1966, 0.9741, 0.8187], ["O", 0.6941, 0.3574, 0.3034], ["O", 0.045, 0.3826, 0.6542], ["Al", 0.1653, 0.5687, 0.2778], ["Y", 0.2403, 0.9761, 0.6269], ["O", 0.1834, 0.0286, 0.4398], ["O", 0.193, 0.2639, 0.8149], ["O", 0.9005, 0.7284, 0.5363], ["Y", 0.1056, 0.7633, 0.7799], ["O", 0.2195, 0.777, 0.6228], ["O", 0.5872, 0.1781, 0.1073], ["Y", 0.8607, 0.2284, 0.3048], ["Y", 0.7765, 0.9172, 0.2981], ["O", 0.4457, 0.9274, 0.5447], ["O", 0.908, 0.698, 0.0285], ["O", 0.0419, 0.454, 0.9065], ["O", 0.3301, 0.3749, 0.6745], ["O", 0.8116, 0.269, 0.5214]]}, "structure_after_r2scan": {"lattice_angstrom": [[11.502, 0.204, 0.008], [0.204, 11.337, -0.13], [0.008, -0.13, 11.147]], "sites_fractional": [["O", 0.2823, 0.8059, 0.3868], ["O", 0.8355, 0.0617, 0.7327], ["O", 0.1816, 0.5654, 0.7457], ["O", 0.5449, 0.1505, 0.5308], ["Al", 0.164, 0.9044, 0.3555], ["Al", 0.4899, 0.0396, 0.6462], ["Al", 0.505, 0.2731, 0.0279], ["Al", 0.4581, 0.2831, 0.5964], ["O", 0.1834, 0.3366, 0.047], ["Y", 0.6762, 0.4213, 0.5031], ["O", 0.5871, 0.4076, 0.0763], ["Al", 0.0888, 0.3134, 0.9302], ["Y", 0.4542, 0.8964, 0.3418], ["O", 0.8742, 0.7021, 0.2842], ["Al", 0.6141, 0.3788, 0.8124], ["Y", 0.6424, 0.638, 0.2709], ["Al", 0.9315, 0.3612, 0.5398], ["O", 0.5645, 0.5627, 0.4544], ["O", 0.7763, 0.8589, 0.9005], ["Al", 0.2822, 0.7945, 0.1149], ["O", 0.4121, 0.9514, 0.7631], ["Al", 0.118, 0.1717, 0.3969], ["O", 0.6273, 0.8081, 0.3568], ["Al", 0.6427, 0.0438, 0.0551], ["O", 0.2742, 0.4693, 0.3318], ["O", 0.7884, 0.5168, 0.1718], ["Al", 0.9781, 0.7085, 0.3957], ["Y", 0.5266, 0.7871, 0.6982], ["O", 0.8184, 0.272, 0.1129], ["O", 0.9471, 0.6248, 0.7459], ["O", 0.3741, 0.1544, 0.9414], ["O", 0.4897, 0.3157, 0.8769], ["O", 0.3929, 0.1659, 0.6861], ["Al", 0.0432, 0.5024, 0.7582], ["O", 0.4141, 0.6327, 0.7477], ["O", 0.718, 0.0997, 0.3389], ["O", 0.0489, 0.5451, 0.1793], ["O", 0.4343, 0.347, 0.4408], ["O", 0.0065, 0.2919, 0.4188], ["Al", 0.0376, 0.0016, 0.1634], ["Al", 0.2816, 0.3294, 0.3911], ["Al", 0.3209, 0.5359, 0.6769], ["O", 0.1583, 0.8954, 0.1975], ["Y", 0.7308, 0.6637, 0.9092], ["O", 0.3853, 0.5415, 0.9961], ["O", 0.3335, 0.5815, 0.5227], ["O", 0.2434, 0.6533, 0.1753], ["O", 0.0156, 0.0984, 0.2864], ["Al", 0.4477, 0.4705, 0.1234], ["O", 0.7414, 0.319, 0.8647], ["Al", 0.4008, 0.998, 0.9144], ["Al", 0.5554, 0.8258, 0.0586], ["Y", 0.1837, 0.5499, 0.0134], ["O", 0.4208, 0.0686, 0.2726], ["O", 0.0297, 0.8543, 0.4073], ["O", 0.2157, 0.2726, 0.5158], ["O", 0.5419, 0.9672, 0.9679], ["O", 0.751, 0.0877, 0.9533], ["Al", 0.9429, 0.8821, 0.5424], ["Al", 0.737, 0.9902, 0.8228], ["O", 0.8452, 0.4986, 0.5515], ["Y", 0.011, 0.0565, 0.8004], ["O", 0.7079, 0.6928, 0.699], ["Al", 0.7169, 0.3854, 0.1558], ["O", 0.6518, 0.9272, 0.1508], ["O", 0.5887, 0.3491, 0.6562], ["O", 0.0138, 0.8872, 0.9231], ["O", 0.2177, 0.2304, 0.2945], ["Y", 0.7357, 0.1029, 0.5698], ["O", 0.1976, 0.7564, 0.973], ["O", 0.4717, 0.5491, 0.2535], ["O", 0.4324, 0.8036, 0.1569], ["Al", 0.8384, 0.6389, 0.634], ["Al", 0.1518, 0.2682, 0.6569], ["O", 0.0177, 0.899, 0.6703], ["O", 0.4013, 0.322, 0.1392], ["Al", 0.3555, 0.2601, 0.8154], ["O", 0.1145, 0.6341, 0.4115], ["O", 0.9695, 0.2232, 0.9107], ["O", 0.8285, 0.9605, 0.4861], ["O", 0.3088, 0.9399, 0.0237], ["Al", 0.238, 0.7018, 0.4899], ["Al", 0.9072, 0.6068, 0.1571], ["Y", 0.2687, 0.1715, 0.1182], ["Al", 0.4258, 0.5146, 0.4013], ["Al", 0.1652, 0.9249, 0.9659], ["Al", 0.4753, 0.6064, 0.8889], ["O", 0.103, 0.1268, 0.6517], ["O", 0.5337, 0.7498, 0.9033], ["O", 0.6487, 0.7, 0.0882], ["Y", 0.5466, 0.1919, 0.3123], ["Al", 0.8221, 0.23, 0.9569], ["O", 0.6056, 0.5267, 0.8571], ["O", 0.6271, 0.9888, 0.7082], ["Al", 0.8943, 0.8453, 0.005], ["O", 0.906, 0.9303, 0.1397], ["O", 0.1105, 0.0621, 0.0422], ["O", 0.1882, 0.956, 0.8149], ["O", 0.6879, 0.35, 0.3098], ["O", 0.0329, 0.379, 0.6579], ["Al", 0.1687, 0.568, 0.2748], ["Y", 0.2444, 0.9755, 0.6303], ["O", 0.1853, 0.0321, 0.4399], ["O", 0.1975, 0.2797, 0.8108], ["O", 0.9017, 0.7303, 0.5305], ["Y", 0.1056, 0.7636, 0.7761], ["O", 0.2188, 0.7816, 0.6209], ["O", 0.5873, 0.1753, 0.1118], ["Y", 0.857, 0.2201, 0.3077], ["Y", 0.7751, 0.9079, 0.2987], ["O", 0.4457, 0.9238, 0.5467], ["O", 0.8961, 0.6909, 0.0262], ["O", 0.042, 0.4612, 0.9061], ["O", 0.3584, 0.384, 0.6876], ["O", 0.8118, 0.2691, 0.5194]]}, "run_times": ["r²SCAN and HSE06 on the channel's crystal in our DFT code (8 atoms): 26 s on 16 vCPUs (Intel Xeon).", "melt and quench of the insulator on the channel with PET-MAD, 10 runs (229 atoms): 695 to 1,360 s each on 16 vCPUs (AMD EPYC, Intel Xeon).", "r²SCAN relaxation of the stack in our DFT code, 10 runs (229 atoms): 89 to 233 s each on 16 vCPUs (AMD EPYC, Intel Xeon).", "melt, quench and vibrations of the glass with PET-MAD, on its energy's gradient, 6 runs (115 atoms): 2,266 to 3,329 s each on 4 vCPUs (AMD EPYC, Intel Xeon).", "r²SCAN relaxation of the glass in our DFT code, 6 runs (115 atoms): 130 to 375 s each on 16 vCPUs (Intel Xeon).", "levels of the glass in our DFT code, once with HSE06 and twice with dielectric-dependent PBE0, 6 runs (115 atoms): 246 to 623 s each on 16 vCPUs (Intel Xeon)."]}